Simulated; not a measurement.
{"formula": "C16H17N5O2", "space_group": "Cc", "property": "band gap", "method": {"name": "HSE06, without phonons or spin–orbit coupling, but for the values that name the coupling", "program": "dft", "known_error": ""}, "notes": ["HSE06's band edges were sought on its k-mesh, at points where the ground state's bands lie at or near their edges, and where its own levels pointed to a narrower gap. So a place that symmetry doesn't fix is usually taken from those bands, and is only rough.", "Coordinates of k are in the reciprocal axes of the conventional cell."], "structure": {"cell": {"a": 18.307, "b": 4.709, "c": 16.681, "beta": 95.64}, "sites": [["C", "4a", 0, -0.0298, 0], ["C", "4a", 0.0124, 0.4041, 0.8328], ["C", "4a", 0.0523, 0.3833, 0.2877], ["C", "4a", 0.0649, 0.0268, 0.0556], ["C", "4a", 0.0812, 0.123, 0.6276], ["C", "4a", 0.1473, -0.0181, 0.1639], ["C", "4a", 0.1704, 0.1956, 0.1137], ["C", "4a", 0.2143, 0.0401, 0.3958], ["C", "4a", 0.2388, 0.3533, 0.1306], ["C", "4a", 0.2464, 0.1678, 0.4726], ["C", "4a", 0.3138, 0.097, 0.5173], ["C", "4a", 0.3207, 0.2741, 0.5825], ["C", "4a", 0.3639, 0.4134, 0.8746], ["C", "4a", 0.382, 0.2895, 0.647], ["C", "4a", 0.4289, 0.403, 0.3697], ["C", "4a", 0.4434, 0.2221, 0.3089], ["H", "4a", 0.055, 0.1778, 0.3182], ["H", "4a", 0.0477, 0.2901, 0.6484], ["H", "4a", 0.0246, 0.6515, 0.7278], ["H", "4a", 0.1086, 0.4508, 0.2817], ["H", "4a", 0.1227, 0.3564, 1.0024], ["H", "4a", 0.1582, 0.1132, 0.3817], ["H", "4a", 0.177, 0.084, 0.7199], ["H", "4a", 0.2139, 0.1914, 0.9003], ["H", "4a", 0.2464, 0.0982, 0.3462], ["H", "4a", 0.3248, 0.5423, 0.3225], ["H", "4a", 0.3534, 0.0608, 0.004], ["H", "4a", 0.3787, 0.1889, 0.8747], ["H", "4a", 0.3638, 0.2512, 0.7063], ["H", "4a", 0.338, 0.4538, 0.9296], ["H", "4a", 0.4221, 0.1282, 0.634], ["H", "4a", 0.4077, 0.1858, 0.2547], ["H", "4a", 0.4086, 0.4972, 0.6484], ["O", "4a", 0.2791, 0.3085, 0.1922], ["O", "4a", 0.4554, 0.2915, 0.0163], ["N", "4a", 0.0398, 0.3094, 0.9041], ["N", "4a", 0.1195, 0.2188, 0.0489], ["N", "4a", 0.2129, 0.3762, 0.5074], ["N", "4a", 0.2584, 0.4425, 0.5754], ["N", "4a", 0.4886, 0.3794, 0.4271]], "relaxed_in": "r²SCAN+rVV10", "starting_structure": "a measured one from the Crystallography Open Database"}, "values": {"band_gap_eV": 3.68, "gap_type": "indirect", "valence_top_at": "near k = (0, 0.4, 0)", "conduction_bottom_at": "zone-boundary point k = (1, 0, 0)", "least_direct_gap_eV": 3.71, "least_direct_gap_at": "zone-boundary point k = (1, 0, 0)", "band_gap_with_spin_orbit_eV": 3.68}, "ground_state": {"method": "r²SCAN+rVV10", "program": "dft", "energy_above_hull_meV_per_atom": 209, "band_gap_eV": 2.96, "magnetic_order": "none"}, "notes_on_the_results": {"notes": ["Spin–orbit coupling doesn't change the gap in r²SCAN on this structure, and so is taken not to change HSE06's.", "The remaining notes are on the crystal's structure and ground state.", "Its volume ends 8% smaller and its cell's c ends 8% shorter than in the measured structure from which it began. The calculation leaves out thermal and zero-point expansion."]}, "run_times": {"this_property": ["HSE06 single point with band energies (80 atoms, 15 k-points, bands at 5 k-points): 28 s on 32 vCPUs (AMD EPYC).", "r²SCAN single point, 2 runs (80 atoms): 7 s (15 k-points) and 25 s (80 k-points) on 16 vCPUs (AMD EPYC).", "r²SCAN single point with band energies, 2 runs (80 atoms, 15 k-points): 12 s (bands at 13 k-points) and 21 s (bands at 36 k-points) on 16 vCPUs (AMD EPYC).", "r²SCAN+SOC single point with band energies (80 atoms, 15 k-points, with a search for the band edges over many further k-points): 4.3 min on 16 vCPUs (Intel Xeon).", "Together these used 1.7 vCPU-hours.", "Of these, the runs added for a study of the band edges with spin–orbit coupling (methods run: r²SCAN, r²SCAN+SOC) used 87 vCPU-minutes.", "A calculation may also rest on runs that weren't added for it."]}}